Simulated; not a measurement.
{"formula": "RbAgH2Br4", "space_group": "I222", "property": "refractive index and optical absorption", "method": {"name": "r²SCAN+rVV10 by independent particles, moved to HSE06's gap, without excitons, local fields, phonons or spin–orbit coupling", "program": "dft", "known_error": "In our tests on 54 crystals with direct gaps over 1.2 eV, it missed the refractive index measured below the gap by 3% on average, while Abbe numbers were about a quarter too high, and absorption near the edge was often only half the measured."}, "notes": ["The onsets rest on HSE06's gap, which is too narrow in such halides, and leave out excitons, which lower a real edge and so take back part of that error. In our tests on five, that gap lay from 1.5 eV under the measured edge of absorption to 0.3 above it.", "The remaining notes are on the crystal's structure and ground state.", "r²SCAN+rVV10 puts Cu's and Ag's filled d levels too high, so such a compound's gap is typically 1 to 2 eV too narrow, and can close."], "values": {"refractive_index_at_long_wavelengths": 1.82, "electronic_permittivity": 3.32, "refractive_index_at_589_nm": 1.86, "refractive_index_at_589_nm_by_polarisation": {"along a": 1.97, "along b": 1.87, "along c": 1.74}, "birefringence_at_long_wavelengths": 0.204, "birefringence_at_589_nm": 0.225, "abbe_number": 30, "onset_of_direct_absorption_at_1_per_μm_eV": 4.62, "onset_above_band_gap_eV": 0.33, "onset_of_direct_absorption_at_10_per_μm_eV": 5.41, "direct_absorption_at_589_nm_per_μm": 0, "efficiency_of_an_ideal_solar_cell_0.5_μm_thick_by_direct_absorption_percent": 0.0}, "structure": {"cell": {"a": 6.295, "b": 7.946, "c": 8.5}, "sites": [["Rb", "2a", 0, 0, 0], ["Ag", "2c", 0, 0, 0.5], ["H", "4j", 0, 0.5, 0.1803], ["Br", "8k", 0.2014, 0.3563, 0.8109]], "relaxed_in": "r²SCAN+rVV10", "starting_structure": "a calculated one from the Alexandria database"}, "ground_state": {"method": "r²SCAN+rVV10", "program": "dft", "energy_above_hull_meV_per_atom": 24, "magnetic_order": "none"}, "notes_on_the_results": {"notes": ["Every transition is moved up by 0.85 eV, which makes the least direct gap 4.48 eV, as in HSE06. The band gap in HSE06 is 4.29 eV, and without phonons nothing is absorbed between the two.", "The transition across r²SCAN+rVV10's least direct gap, at Γ, is allowed: its Kane energy 2|p|²/m is 1.20 eV, as a mean over polarisations (0.00 along a, 3.6 along b and 0.00 along c).", "Some polarisation reaches 1 per μm at 4.50 eV, and at 5.08 eV all of them do, a spread of 0.58 eV. By axis, it is first reached at 4.67 eV along a, 4.50 eV along b and 5.08 eV along c.", "Up to 11 eV, the mean ε₂, smoothed by 0.1 eV, has peaks of 5.2 at 7.8 eV, 5.1 at 8.3 eV and 4.2 at 9.6 eV."]}, "run_times": {"this_property": ["HSE06 single point with band energies (8 atoms, 3×3×3 k-mesh, bands at 7 k-points): 16 s on 16 vCPUs (Intel Xeon).", "r²SCAN+rVV10 single point with independent-particle optics (8 atoms, 96 k-points, 48-point k-mesh for the optics, 68 bands, k·p interpolation between the k-points): 36 s on 4 vCPUs (Intel Xeon).", "r²SCAN+rVV10 single point with independent-particle optics (8 atoms, 96 k-points, 1 k-point for the optics, 20 empty bands): 22 s on 4 vCPUs (Intel Xeon).", "Together these used 8.1 vCPU-minutes."]}}